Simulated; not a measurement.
{"formula": "Sb2Se3", "space_group": "C2/m", "property": "point defect", "of": {"defect": "O on Se's site", "site": ["Se", "4i", 0.1245, 0, 0.9616]}, "method": {"name": "HSE06 supercell at one k-point, with the atoms held where r²SCAN+rVV10 left them after a search in PBEsol, and corrected for its size", "program": "VASP 6.6.1, with our DFT code for the band gap and the permittivities, and pydefect 0.10.1 for the correction", "known_error": "This sort of defect wasn't checked systematically, but donors' levels deeper than 0.1 eV were 0.3 eV from measured ones on average, and anion vacancies' 0.5 eV."}, "notes": ["Charges from +2 to −2 were calculated, in a supercell of 50 atoms whose images lie 9.9 Å apart. There, at one mean-value k-point, away from Γ, VASP relaxed 18 defect structures with PBEsol, and then, with r²SCAN+rVV10, the best at each charge that the defect held. A relaxation stops, often at its first step in the second functional, once it is predicted to gain under 4 meV more in the first or 8 meV in the second, and that gain is counted. One that runs out of steps may have up to 50 meV left. The size correction (after Kumagai and Oba) uses a static permittivity of 19 to 121 by axis. Of three sites it is on the one that is lowest at a charge of 0, by 0.09 and 0.14 eV in PBEsol. Its other charges were started only there, and on another site its levels may differ.", "An electron that might trap itself beside it wasn't sought. Only the nearest neighbours are listed, so longer bonds may be left out.", "The remaining notes are on the crystal's structure and ground state.", "Without spin–orbit coupling, a narrow gap in r²SCAN+rVV10 of a compound of Sb, Te, Hg or Tl can be too wide as well as too narrow."], "caution": "The crystal's structure or ground state is in some doubt; see the notes after the results.", "values": {"host_band_gap_eV": 0.83, "stable_charges": [0], "transition_levels": []}, "structure": {"cell": {"a": 14.096, "b": 4, "c": 9.913, "beta": 96.68}, "sites": [["Sb", "4i", 0.1142, 0, 0.4524], ["Sb", "4i", 0.3044, 0, 0.8632], ["Se", "4i", 0.1245, 0, 0.9616], ["Se", "4i", 0.2761, 0, 0.3452], ["Se", "4i", 0.4689, 0, 0.7088]], "relaxed_in": "r²SCAN+rVV10", "starting_structure": "a guess, made by putting other elements into another crystal's structure, and relaxing or resizing it with learned potentials"}, "ground_state": {"method": "r²SCAN+rVV10", "program": "our DFT code", "energy_above_hull_meV_per_atom": 16, "magnetic_order": "none"}, "notes_on_the_results": {"notes": ["VASP then ran HSE06 on two of the defect's structures and on the perfect cell, with the atoms held. Those are the states that were stable in r²SCAN or might become so, and the hybrid hasn't tested any other charge. The valence-band top is the perfect cell's highest level, moved by r²SCAN's step from its k-point to the true top, and the gap of 0.8 eV is HSE06's by our DFT code. These values leave out spin–orbit coupling, which narrows the ground state's gap by 0.07 eV.", "The defect is neutral at every Fermi level, with no level found in the gap. No positive state was found to be stable in the gap (though the crossing (+2/0) lies only 0.09 eV inside the valence band). No negative state was found to be stable in the gap.", "Counting from the valence-band top, the study from r²SCAN+rVV10's energies, in the same gap, has no level in the gap.", "At a charge of 0, it has 3 Sb at 2.16 to 2.23 Å, where Se had 3 Sb at 2.76 to 2.82 Å, and lies 1.0 Å off the site.", "The remaining notes are on the crystal's structure and ground state.", "The crystal lies 16 meV per atom above another structure of this formula, a measured one (COD 1537807) in space group Pnma, whose strongest bonds, judged by their lengths, form chains."]}, "run_times": {"this_property": ["Our DFT code, r²SCAN single point, 2 runs (10 atoms): 9 s (40 k-points) and 14 s (144 k-points) on 4 vCPUs (AMD EPYC).", "Our DFT code, r²SCAN single point with band energies (10 atoms, 96 k-points, bands at 141 k-points): 16 s on 16 vCPUs (AMD EPYC).", "Our DFT code, r²SCAN single point with band energies, 4 runs (10 atoms): from 12 s (96 k-points, bands at 10 k-points) to 18 s (96 k-points, bands at 39 k-points) on 4 vCPUs (AMD EPYC), summing to 61 s.", "Our DFT code, HSE06 single point with band energies (10 atoms, 60 k-points, bands at 7 k-points): 3.3 min on 16 vCPUs (AMD EPYC).", "Our DFT code, r²SCAN DFPT Γ-point phonons, permittivity and Born charges with their ground state (10 atoms, 144 k-points, further k-points of its own for the field's response): 2.8 min on 16 vCPUs (AMD EPYC).", "pydefect, finite-size charge corrections, 16 runs: 2 to 4 s each on 4 vCPUs, summing to 40 s.", "Its runs, timed or not, include those on the perfect crystal, and the semilocal search for the defect's structures."]}}